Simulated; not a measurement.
{"formula": "CsLiCeTe3", "space_group": "P2_1/m", "property": "Bader charges", "method": {"name": "r²SCAN+rVV10, with Bader's analysis of the density", "program": "our DFT code", "known_error": "In our tests on over 100 crystals, our DFT code's and VASP's mean charges of an element differed by 0.01 e in the median, and by about 0.3 e at most, in perchlorates, where our DFT code's match a calculation with all the electrons."}, "notes": ["Sites are numbered by element in the order of the structure's list, and are given only where an element's atoms differ by 0.05 e or more.", "A Bader charge is not an oxidation state: in a salt it's usually smaller, and in an alloy it also counts how the atoms share the space.", "Our own script averages the atoms' charges, and gives any maximum of the density on a bond between two like atoms of a non-metal or metalloid to those atoms.", "The values leave out spin–orbit coupling.", "The remaining notes are on the crystal's structure and ground state.", "r²SCAN leaves the 4f electron of trivalent Ce at the Fermi level, which can make an insulator a metal. A partly filled 4f shell has several states in r²SCAN, and a calculation can end in one that is up to 0.1 eV per atom above the lowest.", "Without spin–orbit coupling, a narrow gap in r²SCAN+rVV10 of a compound of Sb, Te, Hg or Tl can be too wide as well as too narrow.", "With spin–orbit coupling a gap in r²SCAN+rVV10 is usually too narrow, so it needn't be nearer the real one than the gap without."], "caution": "The crystal's structure or ground state is in some doubt; see the notes after the results.", "structure": {"cell": {"a": 9.892, "b": 4.611, "c": 10.637, "beta": 108.97}, "sites": [["Cs", "2e", 0.2192, 0.25, 0.264], ["Li", "2e", 0.0799, 0.25, 0.5993], ["Ce", "2e", 0.6843, 0.25, 0.1507], ["Te", "2e", 0.1191, 0.25, 0.8728], ["Te", "2e", 0.5271, 0.25, 0.8446], ["Te", "2e", 0.7897, 0.25, 0.4482]], "relaxed_in": "r²SCAN+rVV10", "starting_structure": "a calculated one from the Alexandria database"}, "values": {"mean_charges_e": {"Cs": 0.79, "Li": 0.87, "Ce": 1.69, "Te": -1.12}, "charges_of_unlike_sites_e": {"Te1": -1.09, "Te2": -0.97, "Te3": -1.28}, "mean_basin_volumes_Å3": {"Cs": 40.3, "Li": 4.0, "Ce": 21.4, "Te": 52.1}}, "ground_state": {"method": "r²SCAN+rVV10", "program": "our DFT code", "energy_above_hull_meV_per_atom": 67, "magnetic_order": "none"}, "notes_on_the_results": {"notes": ["The basins leave out 3% of the cell, where the density is under 0.001 electrons per bohr³.", "The remaining notes are on the crystal's structure and ground state.", "Its Ce comes out tetravalent, with no moment, which is doubtful in a compound without N, O, F or Cl: in our tests Ce was trivalent in all 30 such compounds that had a gap and a measured structure, though most of their formulas ask for that. So the real crystal, if it exists, may have moments on Ce, and then a narrower gap or none, whatever the method's usual error."]}, "run_times": {"this_property": ["Our DFT code, r²SCAN+rVV10 single point with Bader charges (12 atoms, 80 k-points): 25 s on 16 vCPUs (AMD EPYC)."]}}